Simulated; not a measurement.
{"formula": "Ti6Ni7Ga16", "space_group": "Fm-3m", "property": "orbital make-up of the electronic states", "method": {"name": "r²SCAN, with Löwdin's projections of the states", "program": "our DFT code", "known_error": "In our tests on 61 crystals, our DFT code and VASP agreed within 0.05 eV on a centre and 1 point on a share nine times in ten, but another choice of orbitals often changes a share by 10 to 60% of itself, and typically moves a centre by 0.1 eV, or by 0.3 for an early metal's d and 0.7 for a metal's p."}, "notes": ["Our DFT code projects the states on free atoms' orbitals, made orthogonal by Löwdin's method, and our own script averages over energy, so counts and shares are approximate.", "A shell's centre is the mean energy of the middle 80% of its filled states, over all its element's atoms, and its marks are the means around their 10% and 90% points. Its count includes its share of the bonds, so a formally empty shell has one too.", "Energies are from the Fermi level, and states are counted down to −12 eV, or −17 for Ti 3d, Ga 4s and Ga 4p. A shell may have gaps between its marks, so its centre is a mean and needn't be a level. Weight in a distant band can pull a mark far out, and the centre too.", "Densities of states are of both spins, and are converged to about 5%, except beside narrow peaks and in dips. Those at the Fermi level are averaged over about 0.1 eV, so beside a steep edge they take in its tail.", "The rest of the states lies in shells that aren't named, such as most elements' outer s, or in no orbital, as between the atoms. Most metals' empty p shells aren't projected on, so their neighbours' counts and shares take in part of that weight."], "values": {"filled_shells": {"Ti 3d": {"electrons_per_atom": 3.0, "centre_eV": -1.81, "lower_mark_eV": -5.4, "upper_mark_eV": -0.4}, "Ni 3d": {"electrons_per_atom": 8.9, "centre_eV": -2.51, "lower_mark_eV": -4.0, "upper_mark_eV": -1.3}, "Ga 4s": {"electrons_per_atom": 1.1, "centre_eV": -7.45, "lower_mark_eV": -10.7, "upper_mark_eV": -3.5}, "Ga 4p": {"electrons_per_atom": 2.3, "centre_eV": -4.2, "lower_mark_eV": -9.0, "upper_mark_eV": -1.1}}, "states_at_the_fermi_level_per_eV_per_atom": 0.3, "mean_states_per_eV_per_atom_in_ranges_from_the_fermi_level": {"−1.5 to 0 eV": 0.55, "−0.3 to 0 eV": 0.27, "0 to 0.3 eV": 0.43, "0 to 1.5 eV": 0.57}, "shares_at_the_fermi_level_percent": {"Ti 3d": 55, "Ni 3d": 25, "Ga 4p": 14, "Ga 4s": 3, "the rest": 2}, "states_at_the_fermi_level_per_eV_per_atom_of_its_element": {"Ti 3d": 0.8, "Ni 3d": 0.32, "Ga 4s": 0.019, "Ga 4p": 0.08}}, "structure": {"cell": {"a": 11.758}, "sites": [["Ti", "24e", 0.2938, 0, 0], ["Ni", "4a", 0, 0, 0], ["Ni", "24d", 0, 0.25, 0.25], ["Ga", "32f", 0.1231, 0.1231, 0.1231], ["Ga", "32f", 0.3496, 0.3496, 0.3496]], "relaxed_in": "r²SCAN", "starting_structure": "a calculated one from the Materials Project"}, "ground_state": {"method": "r²SCAN", "program": "our DFT code", "energy_above_hull_meV_per_atom": 36, "magnetic_order": "none"}, "notes_on_the_results": {"notes": ["Within 1.5 eV of the Fermi level the density of states, per eV and atom and averaged over about 0.1 eV, is highest (0.97) at −1.45 eV. Within 1.5 eV of the Fermi level it is lowest (0.26) at −0.20 eV."]}, "run_times": {"this_property": ["Our DFT code, r²SCAN single point with density of states (29 atoms, 6×6×6 k-mesh, 10×10×10 k-mesh for the density of states): 47 s on 16 vCPUs (AMD EPYC)."]}}